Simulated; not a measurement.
{"formula": "ScAl7N8", "space_group": "Cm", "property": "a dopant's or impurity's charge states, levels and formation energy", "of": {"defect": "Ca on Sc's site"}, "series": ["Guests on Sc's site in ScAl7N8 (Cm)", "Ca on Sc's site in different crystals"], "results": {"r²SCAN": {"method": {"name": "r²SCAN supercell at one k-point, searched from several starting structures in PBEsol, corrected for its size, and set against HSE06's band edges, with the energies of the states that are stable or nearly so from a larger supercell of 128 atoms", "program": "VASP 6.6.1 for the supercells and the alignment of the band edges, and our DFT code for the host's permittivities, gap in HSE06 and competing phases, with our own scripts for the search, the relaxations and the size correction", "known_error": "As it's run here, 23 levels of single acceptors were 0.20 eV from measured ones on average, or 48% of their mean depth, and mostly too deep. It gave no value for 1 more, which may be the harder ones. The tests of the method as it's run here weren't blind: the calculation, and our rules for which values count, were refined after results on those cases had been seen, though nothing was fitted to them. With earlier builds and no larger supercell, a blind test missed our pass mark on 15 acceptors, whose depths were 0.20 eV from measured ones on average (75% of the mean depth), and mostly too large. Localised holes have come out as much as 0.8 eV too deep, which for Zn in Ga₂O₃ was 108% of the measured depth. Formation energies were checked only for 8 interstitial 3d metals in Si, and were 0.43 eV (16%) from measured ones on average, and mostly too low.", "formation_energies": "They are VASP's, all lowered by 0.02 eV, which is our DFT code's difference from it on single points at a charge of −1, each with its own elements. That is because VASP's PAW files here are lighter."}, "values": {"host_band_gap_in_HSE06_eV": 5.35, "stable_charges": [0, -1], "further_charges_may_be_stable": true, "transition_levels": [{"charges": "0/-1", "rests_on": "the carrier's orbital in the distorted cell without it, which avoids self-interaction", "above_valence_band_eV": 1.7, "below_conduction_band_eV": 3.64, "kind": "hole localised at the defect"}], "formation_energy_with_fermi_level_at_valence_band_top_eV": {"0": 2.17, "-1": 3.87}, "formation_energy_with_fermi_level_in_mid_gap_eV": 1.2, "growth_for_these_energies": {"favours_the_defect": "most", "chemical_potentials_from_elements_at_0_K_eV": {"Ca": -1.15, "Sc": -3.33}, "in_equilibrium_with": ["the phases into which the crystal would decompose, in its place", "N₂ gas at 1000 K and 1 bar", "solid Ca₃Al₃N₅ from the Materials Project", "solid AlN from the Materials Project", "solid ScN from the Materials Project"]}, "unpaired_electrons": {"0": 1, "-1": 0}, "capture_of_a_carrier": {"charge_before": 0, "captures": "electron", "zero_phonon_line_eV": 3.64, "relaxation_energy_eV": 0.72, "mean_phonon_energy_meV": 73, "huang_rhys_factor": 9.9, "classical_barrier_to_nonradiative_capture_eV": 2.94, "emission_peak_if_radiative_eV": 2.92, "emission_width_at_300_K_eV": 0.58}}, "bader_charges": {"method": "Bader's partition of r²SCAN's density in our DFT code, on VASP's structures and spins, in units of e. They are usually much smaller than formal charges.", "by_the_cell's_charge": {"−1": {"guest": 1.4, "atom_that_it_replaces": 1.87, "nearest_neighbours": [{"element": "N", "count": 4, "mean_charge": -2.4, "in_the_perfect_crystal": -2.34}]}}}, "second_code": {"method": "Our DFT code repeated the stable states in r²SCAN as single points on VASP's structures and spins, with its own PAW files and its own energies of the elements. It then searched each for a lower electronic state, with the spin free and the atoms held. The structures, the band edges, any change in a larger supercell and any hydrogen-like estimate are taken from the first calculation, so those aren't checked. For a localised carrier only the closed shell at its structure was repeated, since its energy is taken from that.", "levels_above_valence_band": {"(0/−1)": {"VASP_eV": 1.7, "dft_eV": 1.67, "difference_as_percent_of_the_gap": -0.6}}, "formation_energy_from_the_elements_in_mid_gap": {"VASP_eV": 3.41, "dft_eV": 3.38, "difference_as_percent": -0.7}, "search_by_charge": {"−1": "It found no state more than 0.05 eV lower."}}}, "HSE06": {"method": {"name": "HSE06 supercell at one k-point, with the atoms relaxed from where r²SCAN left them after a search in PBEsol, and corrected for its size, with r²SCAN's changes of energy in a larger supercell of 128 atoms", "program": "Our DFT code, after the semilocal runs in VASP 6.6.1, with our own scripts for the search, the relaxations and the size correction", "known_error": "As it's run here, 22 levels of single acceptors were 0.12 eV from measured ones on average, or 29% of their mean depth. It gave no value for 2 more, which may be the harder ones. The tests of the method as it's run here weren't blind: the calculation, and our rules for which values count, were refined after results on those cases had been seen, though nothing was fitted to them. It usually binds a localised hole less deeply than the study in r²SCAN does."}, "values": {"host_band_gap_eV": 5.35, "stable_charges": [2, 1, 0, -1], "further_charges_may_be_stable": true, "transition_levels": [{"charges": "+2/+1", "above_valence_band_eV": 0.43, "below_conduction_band_eV": 4.92}, {"charges": "+1/0", "above_valence_band_eV": 0.53, "below_conduction_band_eV": 4.82}, {"charges": "0/-1", "above_valence_band_eV": 1.33, "below_conduction_band_eV": 4.02}], "capture_of_a_carrier": {"charge_before": 0, "captures": "electron", "zero_phonon_line_eV": 4.02, "relaxation_energy_eV": 0.83, "mean_phonon_energy_meV": 73, "huang_rhys_factor": 11.3, "classical_barrier_to_nonradiative_capture_eV": 3.07, "emission_peak_if_radiative_eV": 3.19, "emission_width_at_300_K_eV": 0.62}}}, "DD-RSH-CAM": {"method": {"name": "DD-RSH-CAM supercell at one k-point, with the atoms relaxed from where r²SCAN left them after a search in PBEsol, and corrected for its size, with r²SCAN's changes of energy in a larger supercell of 128 atoms", "program": "Our DFT code, after the semilocal runs in VASP 6.6.1, with our own scripts for the search, the relaxations and the size correction", "known_error": "As it's run here, 20 levels of single acceptors were 0.53 eV from measured ones on average, or 122% of their mean depth, and mostly too deep. We count that as a miss. It gave no value for 4 more, which may be the harder ones. The tests of the method as it's run here weren't blind: the calculation, and our rules for which values count, were refined after results on those cases had been seen, though nothing was fitted to them. Localised holes have come out over 1 eV too deep, which for Li in MgO is over 150% of the measured depth."}, "values": {"host_band_gap_eV": 6.0, "stable_charges": [2, 1, 0, -1], "further_charges_may_be_stable": true, "transition_levels": [{"charges": "+2/+1", "above_valence_band_eV": 0.8, "below_conduction_band_eV": 5.21}, {"charges": "+1/0", "above_valence_band_eV": 1.34, "below_conduction_band_eV": 4.67}, {"charges": "0/-1", "above_valence_band_eV": 1.94, "below_conduction_band_eV": 4.07}], "capture_of_a_carrier": {"charge_before": 0, "captures": "electron", "zero_phonon_line_eV": 4.07, "relaxation_energy_eV": 0.88, "mean_phonon_energy_meV": 73, "huang_rhys_factor": 12.0, "classical_barrier_to_nonradiative_capture_eV": 2.9, "emission_peak_if_radiative_eV": 3.19, "emission_width_at_300_K_eV": 0.63}}}}, "agreement": "The functionals r²SCAN, HSE06 and DD-RSH-CAM agree that this defect can turn negative (an acceptor level), but not on whether it can also turn positive (a donor level): in r²SCAN it is stable at a charge of 0 and −1; in HSE06 and DD-RSH-CAM at +2, +1, 0 and −1. A level counts here however deep it is, and needn't dope the crystal. In r²SCAN a state at a disputed charge isn't counted, so that difference may not be real. Further charges may be stable in each. Of the levels that can be compared, (+1/0) differs most: HSE06 and DD-RSH-CAM put it 10% and 22% of the way up their gaps, and differ by 12% of the gap. These results aren't independent: the hybrids start from r²SCAN's structures and spins, or from each other's, and try no other charge, and r²SCAN takes HSE06's band edges.", "formation_energy_from_the_elements_in_mid_gap": {"about": "The guest comes from its element at 0 K, and any atom that it replaces returns to its own, so no compound limits their chemical potentials. The Fermi level is in the middle of HSE06's gap, and each method has its own lowest charge there. The elements have r²SCAN's structures and magnetic orders in each method, but for weak moments and moves worth under 0.05 eV, and any change that r²SCAN found in a larger supercell is added in each. Unless it's noted otherwise, the r²SCAN and rev-vdW-DF2 values are VASP's, shifted by our DFT code's difference from it on single points in r²SCAN. The HSE06 value comes from the same code and supercells as its levels, with no dispersion forces. The rev-vdW-DF2 value comes from single points in VASP on r²SCAN's structures and spins, at each charge within 0.5 eV of the lowest in r²SCAN. HSE06's and rev-vdW-DF2's formation energies haven't been checked against measurements. HSE06's value rests on elemental Sc, and a hybrid is poorly suited to a metal with partly filled d bands.", "r²SCAN": {"program": "VASP, shifted towards our DFT code", "charge": -1, "energy_eV": 3.38}, "HSE06": {"program": "our DFT code", "charge": -1, "energy_eV": 3.56, "by_charge_with_fermi_level_at_valence_band_top_eV": {"+2": 3.95, "+1": 4.38, "0": 4.91, "−1": 6.24}}, "rev-vdW-DF2": {"program": "VASP, shifted towards our DFT code", "charge": -1, "energy_eV": 3.07}, "agreement": {"on_the_sign": "they agree", "spread_eV": 0.49, "spread_as_percent_of_the_mean_size": 15}}, "explaining_quantities": {"about": "These are for the first supercell, and the charges that came out stable, except those whose energy is only an estimate. Each functional relaxes from the last one's structure, and stops once it's predicted to gain under 8 meV more (16 in r²SCAN, after its first step), so distances may be a few hundredths of an Å off its own minimum, or still the last one's. One k-point can split bonds that should be equal, by as much as 6% for a soft centre in a narrow gap, and so a splitting of that size doesn't show a real distortion. A guest's move off its site may be false too. Orbitals are Kohn–Sham ones at the supercell's one k-point, which misses the band edges, and count from that functional's own valence-band top with no correction for the cell's charge, so they aren't transition levels. The nearest atoms needn't all be bonded.", "host_band_edges_on_r²SCAN's_structure_with_the_mean_potentials_aligned": {"r²SCAN": {"valence_band_top_eV": 0.0, "conduction_band_bottom_eV": 4.67}, "HSE06": {"valence_band_top_eV": -0.62, "conduction_band_bottom_eV": 4.72}}, "host_static_permittivity_in_r²SCAN_principal_values": [8.4, 8.5, 10.1], "r²SCAN": {"moments_and_shares": "within VASP's atomic spheres", "nearest_atoms_of_the_replaced_atom_Å": {"N": [2.03, 2.03, 2.04, 2.07]}, "by_charge": {"0": {"nearest_atoms_Å": {"N": [2.17, 2.17, 2.2, 2.24]}, "guest_off_its_site_Å": 0.12, "largest_move_of_a_host_atom_Å": 0.28, "percent_of_the_trapped_carrier_on_the_guest": 10}, "-1": {"no_atom_moved_in_this_functional": true, "nearest_atoms_Å": {"N": [2.17, 2.17, 2.18, 2.23]}, "guest_off_its_site_Å": 0.02, "largest_move_of_a_host_atom_Å": 0.17, "the_cell's_moment_μB": 0, "highest_filled_orbital": {"eV": 0.65, "percent_on_the_guest": 9}, "lowest_empty_orbital": {"eV": 5.38, "percent_on_the_guest": 1}}}}, "HSE06": {"moments_and_shares": "Hirshfeld's and Voronoi's, in our DFT code", "nearest_atoms_of_the_replaced_atom_Å": {"N": [2.02, 2.02, 2.03, 2.07]}, "by_charge": {"+2": {"nearest_atoms_Å": {"N": [2.2, 2.21, 2.21, 2.23]}, "guest_off_its_site_Å": 0.12, "largest_move_of_a_host_atom_Å": 0.23, "the_cell's_moment_μB": 3, "moment_on_the_guest_μB": 0.22, "highest_filled_orbital": {"eV": 0.03, "percent_on_the_guest": 4}, "lowest_empty_orbital": {"eV": 1.37, "percent_on_the_guest": 9}}, "+1": {"nearest_atoms_Å": {"N": [2.18, 2.18, 2.18, 2.25]}, "guest_off_its_site_Å": 0.12, "largest_move_of_a_host_atom_Å": 0.19, "the_cell's_moment_μB": 2, "moment_on_the_guest_μB": 0.13, "highest_filled_orbital": {"eV": 0.66, "percent_on_the_guest": 8}, "lowest_empty_orbital": {"eV": 1.39, "percent_on_the_guest": 7}}, "0": {"nearest_atoms_Å": {"N": [2.16, 2.16, 2.21, 2.23]}, "guest_off_its_site_Å": 0.11, "largest_move_of_a_host_atom_Å": 0.29, "the_cell's_moment_μB": 1, "moment_on_the_guest_μB": 0.07, "highest_filled_orbital": {"eV": 0.37, "percent_on_the_guest": 6}, "lowest_empty_orbital": {"eV": 1.96, "percent_on_the_guest": 7}}, "-1": {"no_atom_moved_in_this_functional": true, "nearest_atoms_Å": {"N": [2.16, 2.16, 2.17, 2.22]}, "guest_off_its_site_Å": 0.02, "largest_move_of_a_host_atom_Å": 0.17, "the_cell's_moment_μB": 0, "highest_filled_orbital": {"eV": 0.55, "percent_on_the_guest": 6}, "lowest_empty_orbital": {"eV": 6.22, "percent_on_the_guest": 1}}}}, "DD-RSH-CAM": {"moments_and_shares": "Hirshfeld's and Voronoi's, in our DFT code", "nearest_atoms_of_the_replaced_atom_Å": {"N": [2.02, 2.02, 2.03, 2.07]}, "by_charge": {"+2": {"nearest_atoms_Å": {"N": [2.2, 2.2, 2.2, 2.23]}, "guest_off_its_site_Å": 0.11, "largest_move_of_a_host_atom_Å": 0.22, "the_cell's_moment_μB": 3, "moment_on_the_guest_μB": 0.23, "highest_filled_orbital": {"eV": 0.01, "percent_on_the_guest": 4}, "lowest_empty_orbital": {"eV": 2.44, "percent_on_the_guest": 10}}, "+1": {"nearest_atoms_Å": {"N": [2.15, 2.21, 2.21, 2.23]}, "guest_off_its_site_Å": 0.12, "largest_move_of_a_host_atom_Å": 0.25, "the_cell's_moment_μB": 2, "moment_on_the_guest_μB": 0.14, "highest_filled_orbital": {"eV": 0.2, "percent_on_the_guest": 6}, "lowest_empty_orbital": {"eV": 2.8, "percent_on_the_guest": 9}}, "0": {"nearest_atoms_Å": {"N": [2.16, 2.16, 2.2, 2.23]}, "guest_off_its_site_Å": 0.11, "largest_move_of_a_host_atom_Å": 0.28, "the_cell's_moment_μB": 1, "moment_on_the_guest_μB": 0.07, "highest_filled_orbital": {"eV": 0.35, "percent_on_the_guest": 6}, "lowest_empty_orbital": {"eV": 3.18, "percent_on_the_guest": 8}}, "-1": {"nearest_atoms_Å": {"N": [2.17, 2.17, 2.18, 2.23]}, "guest_off_its_site_Å": 0.02, "largest_move_of_a_host_atom_Å": 0.18, "the_cell's_moment_μB": 0, "highest_filled_orbital": {"eV": 0.49, "percent_on_the_guest": 6}, "lowest_empty_orbital": {"eV": 7.01, "percent_on_the_guest": 1}}}}}, "structure": {"host": {"relaxed_in": "r²SCAN", "relaxed_by": "our DFT code", "cell": {"a": 10.037, "b": 6.322, "c": 7.426, "beta": 132.42}, "sites": [["Sc", "2a", 0, 0, 0], ["Al", "2a", 0.0914, 0, 0.6677], ["Al", "2a", 0.5068, 0, 0.0055], ["Al", "2a", 0.5827, 0, 0.6645], ["Al", "4b", 0.2545, 0.253, 0.5017], ["Al", "4b", 0.3413, 0.2476, 0.1728], ["N", "2a", 0.2063, 0, 1.0004], ["N", "2a", 0.2828, 0, 0.6684], ["N", "2a", 0.7005, 0, 0.0034], ["N", "2a", 0.7621, 0, 0.6476], ["N", "4b", 0.0329, 0.2643, 0.1804], ["N", "4b", 0.4455, 0.2523, 0.5034]], "starting_structure": "an ordered model of a disordered alloy, made by putting other elements into a structure from the Materials Project or the Crystallography Open Database and relaxing it with the learned potential PET-OMat"}, "defect_in_r²SCAN": {"supercell_vectors_Å": [[-5.012, 6.322, 5.48], [5.012, 6.322, -5.48], [-5.026, 6.322, -5.484]], "the_16_nearest_atoms_from_the_guest_by_charge_Å": {"0": [["N", -0.57, 1.75, 1.15], ["N", -0.57, -1.75, 1.15], ["N", -0.69, 0.0, -2.09], ["N", 2.23, 0.0, 0.1], ["N", -2.98, 0.0, 0.12], ["Al", -2.41, -1.61, 1.07], ["Al", -2.41, 1.61, 1.07], ["Al", 0.1, -1.63, -2.67], ["Al", 0.1, 1.63, -2.67], ["Al", -2.59, 0.0, -1.75], ["Al", 2.67, 0.0, -1.7], ["Al", 0.07, -3.16, 0.16], ["Al", 0.07, 3.16, 0.16], ["Al", 2.61, -1.55, 1.05], ["Al", 2.61, 1.55, 1.05], ["Al", 0.08, 1.6, 2.85]], "-1": [["N", -0.64, 1.78, 1.07], ["N", -0.64, -1.78, 1.07], ["N", -0.7, 0.0, -2.06], ["N", 2.23, 0.0, 0.01], ["N", -3.05, 0.0, 0.03], ["Al", -2.47, -1.6, 0.97], ["Al", -2.47, 1.6, 0.97], ["Al", -2.53, 0.0, -1.84], ["Al", 0.01, -1.55, -2.74], ["Al", 0.01, 1.55, -2.74], ["Al", 2.57, 1.56, 0.96], ["Al", 2.57, -1.56, 0.96], ["Al", 2.6, 0.0, -1.81], ["Al", 0.01, -3.16, 0.06], ["Al", 0.01, 3.17, 0.06], ["Al", 0.02, 1.62, 2.77]]}}}, "notes": {"on all the methods": ["Charges from +3 to −1 were calculated, in a supercell of 64 atoms whose images lie 9.8 Å apart. There, at one mean-value k-point, away from Γ, VASP relaxed 62 defect structures with PBEsol, and then, with r²SCAN, the best at each charge that the defect held. A relaxation stops, often at its first step in the second functional, once it is predicted to gain under 4 meV more in the first or 8 meV in the second (16 after its first step), and that gain is counted. One that runs out of steps may have up to 50 meV left. The size correction (after Kumagai and Oba) uses a static permittivity of 8.4 to 10.1 by axis. Of the structures in PBEsol, 28 began from random distortions, at charges of +3, +2, +1, 0 and −1. Where PBEsol left other forms near the best there, the lowest few were relaxed in r²SCAN too. Last, four in PBEsol began from the best structure of a nearby charge. That stage found no clearly lower state that is counted.", "Only the nearest neighbours are listed, so longer bonds may be left out.", "Every value leaves out spin–orbit coupling, which in r²SCAN hardly changes the host's gap.", "The host was relaxed with its symmetry kept. On a coarser k-mesh that both codes took, VASP's gap with the supercell's PAW files differs from our DFT code's in HSE06 by −0.011 eV (−0.2%), and in DD-RSH-CAM by −0.051 eV (−0.8%). The conduction-band bottom is set by our DFT code's gap, so depths below it from VASP's cells would change by as much against VASP's own.", "DD-RSH-CAM's share of exact exchange comes from the electronic permittivity in r²SCAN, and wasn't made self-consistent. Fitted to the screening in the random-phase approximation on r²SCAN's bands, its inverse range is 1.42 Å⁻¹.", "The search can still miss a lower structure. In 91 settled defects of a random sample, twelve further random starting structures at each charge that they held lowered the least energy at some Fermi level by over 0.1 eV in 11, in r²SCAN's first supercell. The median of those falls was 0.4 eV (17% of the gap), and the largest 1.9 eV. Counting unstable charges too, 27 of 424 states fell by over 0.1 eV. This record's values include no such further random structures.", "To scale any error here, 0.1 eV is 1.9% of this crystal's gap in HSE06. The tests and other runs of ours that the methods' notes cite mostly used earlier builds of the programs."], "on r²SCAN": ["Aligned by the mean electrostatic potential, HSE06's valence-band top lies 0.62 eV below r²SCAN's, and its conduction-band bottom 0.05 eV above r²SCAN's, whose gap is 4.67 eV with the supercell's settings. Unless it is said below, a deep level stays put while those edges move, so its depth changes by that edge's shift.", "With r²SCAN, VASP also relaxed the states that are stable or nearly so in a larger supercell, of 128 atoms whose images lie 11.9 Å apart, and corrected them likewise. That changed their energies by +0.03 eV at 0, +0.01 eV at 0 with the hole trapped and 0.00 eV at −1. The results include those changes, while the structures and the relaxation that follows a capture are the first cell's. Any other charge takes the change of the nearest one that was repeated without a trapped carrier. Counting from the valence-band top, the first cell alone gave (0/−1) at 1.71 eV.", "At the level (0/−1) the hole is localised on a single N (one with 3 Al and 1 Ca neighbours). Its energy is taken from the orbital that it empties, in the distorted cell with that orbital filled, since r²SCAN would spread it out, and moves with the valence-band top from r²SCAN to HSE06. It isn't known whether the defect can turn positive, since no starting structure put a second hole into the first one's distortion.", "At a charge of −1, it has 4 N at 2.17 to 2.23 Å, where Sc had 4 N at 2.02 to 2.07 Å. At a charge of 0 the defect has the localised hole. 62% of its orbital is on one N, with 10% on one Ca and 13% in all on two more N nearby. The first N's 3 bonds to Al, of 1.84 Å, lengthen by between 0.07 and 0.09 Å, and its bond to Ca, of 2.18 Å, lengthens by 0.02 Å.", "These energies put the crystal 84 meV per atom above its competing phases of other formulas, so it is taken as level with them, which narrows the chemical potentials' range or fixes them.", "At a charge of 0 the defect can capture an electron from the conduction-band bottom, which frees 3.64 eV. The atoms then move, by 1.3 amu^½ Å in mass-weighted distance, and give 0.72 eV to phonons, so the emission peaks at 2.92 eV. Of that relaxation, 0.22 eV is the correction for the cell's size, mostly for the ions' polarisation beyond it. The motion and its forces are only those within the cell. By the forces that set off that motion, the phonons' mean energy is 73 meV, and so the Huang–Rhys factor is 9.9. That makes the band 0.54 eV wide at half its height in the cold, and 0.58 eV at 300 K. The two states' parabolas cross 2.9 eV up, which is the classical barrier to capture without light. Any error in HSE06's gap passes into these energies. Stiff modes rule the phonons' mean energy, so the Huang–Rhys factor is a lower bound. In our tests of an earlier version of this method in GaN, emission peaks were 0.15 to 0.9 eV too low, or 4 to 26% of its gap.", "At a charge of +1, r²SCAN's own state would be stable. It is left out, since this method can't put a further hole's energy on the same footing as the trapped first one's, so the defect may well turn positive.", "These further numbers aren't settled. A state at a charge of +1 isn't counted, since this method can't put a further, loosely held hole on the same footing as the trapped first one. If it is counted, then by r²SCAN's own states, at +3, +2, +1, 0 and −1, without the trapped one, (+1/0) lies 0.95 eV above the valence-band top.", "By this method a hole also traps itself in the perfect crystal, by 0.40 eV, so no more than the rest of its depth binds it to the defect.", "N₂ is taken as no richer than at 1000 K and 1 bar, and all else is at 0 K. With the Fermi level less than 1.47 eV below the conduction-band bottom its energy is below zero, so it would form until it had pushed the Fermi level back. No growth is in equilibrium with so unstable a crystal. ", "HSE06 often makes so wide a gap too narrow, by a few tenths of an eV or, in the widest, by over 2 eV, so levels may lie further from one edge or both than is given, and one just inside the true gap may be missed. The edges' error also passes into the formation energies of charged states, and of those with a shallow or localised carrier.", "The chemical potentials rest on energies at 0 K in r²SCAN, by our DFT code, of the elements, the host and any competing phases, each relaxed within its symmetry and searched for lower magnetic states in small cells. Those phases were picked from lists of known and predicted crystals by earlier calculations and learned potentials' estimates, so one may have been missed. Unmeasured cells that seem to be only the host with a little of the guest weren't counted.", "The potentials depend on a compound of which our lists have no measured structure. If it isn't really so stable, the defect would usually cost less."], "on HSE06": ["Our DFT code then relaxed the perfect cell and six of the defect's structures in HSE06, on the same lattice. The perfect cell's atoms moved by up to 0.01 Å, which gained 0.01 eV, and the defect's structures were given the same moves beforehand. The valence-band top and the gap of 5.35 eV are HSE06's by our DFT code for the crystal's own cell, whose atoms were relaxed likewise, but on a k-mesh and with its symmetry kept. That hardly changed the gap.", "At each structure's end our DFT code searched for a lower electronic state, with the net spin free. The atoms were held in that search, so it can miss a state that is lower only once they have moved. For the states that count it found none more than 0.03 eV lower.", "With r²SCAN, VASP also relaxed the states that are stable or nearly so in a larger supercell, of 128 atoms whose images lie 11.9 Å apart, and corrected them likewise. That changed their energies by +0.01 eV at 0 and 0.00 eV at −1. HSE06 wasn't run in that cell, and its energies at those charges are given the same changes. Any other charge takes the change of the nearest one that was repeated without a trapped carrier. Where its own hole is spread and not trapped, that state takes the change of the one without it.", "As the Fermi level rises through the gap, the defect's charge goes from +2 to +1, then 0, then −1. (+2/+1) lies 0.43 eV above the valence-band top and 4.92 eV below the conduction-band bottom. (+1/0) lies 0.53 eV above the valence-band top and 4.82 eV below the conduction-band bottom. (0/−1) lies 1.33 eV above the valence-band top and 4.02 eV below the conduction-band bottom.", "Counting from the valence-band top, the study from r²SCAN's energies, in the same gap, has (0/−1) at 1.70 eV. That study's energy at a charge of 0 isn't plain r²SCAN's, whose self-interaction tends to spread a carrier. The trapped hole's energy is taken from its orbital, as calculated in the same structure without that carrier.", "At a charge of −1, it has 4 N at 2.16 to 2.22 Å, where Sc had 4 N at 2.02 to 2.06 Å. At a charge of 0, with one unpaired electron and 65% of the atoms' spin on one N, it has 4 N at 2.16 to 2.23 Å, where Sc had 4 N at 2.02 to 2.06 Å. At a charge of +1, with two unpaired electrons and 66% of the atoms' spin on three N, it has 4 N at 2.18 to 2.25 Å, where Sc had 4 N at 2.02 to 2.06 Å. At a charge of +2, with three unpaired electrons and 64% of the atoms' spin on three N, it has 4 N at 2.20 to 2.23 Å, where Sc had 4 N at 2.02 to 2.06 Å.", "The defect's own relaxation in HSE06 gained 0.03 eV at +3, 0.25 eV at +2, 0.01 eV at +1, 0.01 eV at 0 and 0.00 eV at −1. With self-interaction taken out, the study in r²SCAN traps a hole 1.70 eV from the valence-band top, at a charge of 0. Methods can differ by half an eV or more on such a carrier, even on one structure.", "At a charge of 0 the defect can capture an electron from the conduction-band bottom, which frees 4.02 eV. The atoms then move, by 1.4 amu^½ Å in mass-weighted distance, and give 0.83 eV to phonons, so the emission peaks at 3.19 eV. Of that relaxation, 0.21 eV is the correction for the cell's size, mostly for the ions' polarisation beyond it. The motion and its forces are only those within the cell. By the forces that set off that motion, the phonons' mean energy is 73 meV, and so the Huang–Rhys factor is 11. That makes the band 0.58 eV wide at half its height in the cold, and 0.62 eV at 300 K. The two states' parabolas cross 3.1 eV up, which is the classical barrier to capture without light. Any error in HSE06's gap passes into these energies. Stiff modes rule the phonons' mean energy, so the Huang–Rhys factor is a lower bound. This hybrid's light, as it's calculated here, wasn't checked against measurement.", "No starting structure put a second hole into the first one's distortion, so a state with two may lie lower than any here, which would deepen its level or add one.", "The charge +1 is stable by only 0.05 eV, which is within this method's error, so it may not be stable at all. HSE06 often makes so wide a gap too narrow, by a few tenths of an eV or, in the widest, by over 2 eV, so levels may lie further from one edge or both than is given, and one just inside the true gap may be missed.", "The search can miss holes that are trapped on separate anions, and the hybrid was given a further start for them only where its notes say so, on one choice of atoms. So a state with several holes may lie lower than any here, by some tenths of an eV or more, which would move or add levels on the valence band's side."], "on DD-RSH-CAM": ["Our DFT code then relaxed the perfect cell and six of the defect's structures in DD-RSH-CAM, on the same lattice. The perfect cell's atoms moved by up to 0.01 Å, which gained 0.01 eV, and the defect's structures were given the same moves beforehand. The valence-band top and the gap of 6.00 eV are DD-RSH-CAM's by our DFT code for the crystal's own cell, whose atoms were relaxed likewise, but on a k-mesh and with its symmetry kept. That hardly changed the gap. DD-RSH-CAM's share of exact exchange falls from 100% at short range to 22% at long range, which is the inverse of the crystal's electronic permittivity, and is half way between at 0.3 Å.", "At each structure's end our DFT code searched for a lower electronic state, with the net spin free. The atoms were held in that search, so it can miss a state that is lower only once they have moved. For the states that count it found none more than 0.03 eV lower.", "With r²SCAN, VASP also relaxed the states that are stable or nearly so in a larger supercell, of 128 atoms whose images lie 11.9 Å apart, and corrected them likewise. That changed their energies by +0.01 eV at 0 and 0.00 eV at −1. DD-RSH-CAM wasn't run in that cell, and its energies at those charges are given the same changes. Any other charge takes the change of the nearest one that was repeated without a trapped carrier. Where its own hole is spread and not trapped, that state takes the change of the one without it.", "As the Fermi level rises through the gap, the defect's charge goes from +2 to +1, then 0, then −1. (+2/+1) lies 0.80 eV above the valence-band top and 5.21 eV below the conduction-band bottom. (+1/0) lies 1.34 eV above the valence-band top and 4.67 eV below the conduction-band bottom. (0/−1) lies 1.94 eV above the valence-band top and 4.07 eV below the conduction-band bottom.", "Counting from the valence-band top, the study from r²SCAN's energies, in HSE06's gap of 5.3 eV, has (0/−1) at 1.70 eV. That puts (0/−1) 3.64 eV below HSE06's conduction-band bottom. That study's energy at a charge of 0 isn't plain r²SCAN's, whose self-interaction tends to spread a carrier. The trapped hole's energy is taken from its orbital, as calculated in the same structure without that carrier.", "At a charge of −1, it has 4 N at 2.17 to 2.23 Å, where Sc had 4 N at 2.02 to 2.06 Å. At a charge of 0, with one unpaired electron and 69% of the atoms' spin on one N, it has 4 N at 2.16 to 2.23 Å, where Sc had 4 N at 2.02 to 2.06 Å. At a charge of +1, with two unpaired electrons and 69% of the atoms' spin on two N, it has 4 N at 2.15 to 2.23 Å, where Sc had 4 N at 2.02 to 2.06 Å. At a charge of +2, with three unpaired electrons and 68% of the atoms' spin on three N, it has 4 N at 2.20 to 2.23 Å, where Sc had 4 N at 2.02 to 2.06 Å.", "The defect's own relaxation in DD-RSH-CAM gained 0.07 eV at +3, 0.39 eV at +2, 0.38 eV at +1, 0.02 eV at 0 and 0.00 eV at −1. With self-interaction taken out, the study in r²SCAN traps a hole 1.70 eV from the valence-band top, at a charge of 0. Methods can differ by half an eV or more on such a carrier, even on one structure.", "At a charge of 0 the defect can capture an electron from the conduction-band bottom, which frees 4.07 eV. The atoms then move, by 1.5 amu^½ Å in mass-weighted distance, and give 0.88 eV to phonons, so the emission peaks at 3.19 eV. Of that relaxation, 0.22 eV is the correction for the cell's size, mostly for the ions' polarisation beyond it. The motion and its forces are only those within the cell. By the forces that set off that motion, the phonons' mean energy is 73 meV, and so the Huang–Rhys factor is 12. That makes the band 0.60 eV wide at half its height in the cold, and 0.63 eV at 300 K. The two states' parabolas cross 2.9 eV up, which is the classical barrier to capture without light. Any error in DD-RSH-CAM's gap passes into these energies. Stiff modes rule the phonons' mean energy, so the Huang–Rhys factor is a lower bound. This hybrid's light, as it's calculated here, wasn't checked against measurement.", "No starting structure put a second hole into the first one's distortion, so a state with two may lie lower than any here, which would deepen its level or add one.", "The search can miss holes that are trapped on separate anions, and the hybrid was given a further start for them only where its notes say so, on one choice of atoms. So a state with several holes may lie lower than any here, by some tenths of an eV or more, which would move or add levels on the valence band's side."]}, "run_times": ["HSE06 single point, with a search for lower states, in our DFT code, 2 runs (64 atoms): 85 to 113 s each on 8 vCPUs (AMD EPYC, Intel Xeon).", "HSE06 relaxation, with a search for lower states, in our DFT code, 7 runs (64 atoms): 65 to 2,278 s each on 8 vCPUs (AMD EPYC, Intel Xeon).", "HSE06 band edges of the host in our DFT code (16 atoms): 15 s on 16 vCPUs (AMD EPYC).", "HSE06 relaxation of the host's own cell in our DFT code (16 atoms): 73 s on 8 vCPUs (Intel Xeon).", "HSE06 band edges of the host in our DFT code (16 atoms): 43 s on 8 vCPUs (AMD EPYC).", "DD-RSH-CAM single point, with a search for lower states, in our DFT code, 2 runs (64 atoms): 97 to 198 s each on 8 vCPUs (AMD EPYC, Intel Xeon).", "DD-RSH-CAM relaxation, with a search for lower states, in our DFT code, 7 runs (64 atoms): 95 to 1,539 s each on 8 vCPUs (AMD EPYC, Intel Xeon).", "DD-RSH-CAM band edges of the host in our DFT code (16 atoms): 23 s on 16 vCPUs (AMD EPYC).", "DD-RSH-CAM relaxation of the host's own cell in our DFT code (16 atoms): 127 s on 8 vCPUs (Intel Xeon).", "DD-RSH-CAM band edges of the host in our DFT code (16 atoms): 192 s on 8 vCPUs (Intel Xeon).", "HSE06 single point of a reference in our DFT code, 2 runs (1 to 2 atoms): 14 to 32 s each on 8 vCPUs (AMD EPYC).", "r²SCAN single point, with a search for lower states, in our DFT code, 3 runs (64 atoms): 20 to 56 s each on 8 vCPUs (AMD EPYC).", "r²SCAN single point of a reference in our DFT code, 2 runs (1 to 2 atoms): 3 to 8 s each on 8 vCPUs (AMD EPYC)."]}